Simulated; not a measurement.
{"formula": "C4H14Cl4CuN2", "space_group": "P2_1/c", "property": "electric field gradients and quadrupole couplings", "method": {"name": "r²SCAN+rVV10", "program": "dft", "known_error": "In our tests on 74 crystals, none a known magnet or with a U, 83 quadrupole couplings lay typically 10% from the measured ones, but small ones can be far off, and in four salts with nearly degenerate d orbitals Fe's Mössbauer splittings were mostly 1.6 to 3 times too large."}, "notes": ["The gradients are for atoms at rest. Vzz is the tensor's principal value of largest size. A coupling is the size of eQVzz/h, for the isotope's tabulated quadrupole moment Q (Stone, IAEA, INDC(NDS)-0833, 2021). A site's number counts its element's sites in the structure's order.", "The gradients are those of the magnetic state, whose order, uneven filling of the orbitals or slight distortion can give a site a gradient or an asymmetry that the structure's symmetry forbids. Where it makes a site's atoms differ, the largest is given. An NQR line leaves out the hyperfine field of that order, which would split it.", "Our tests had no ²H, and no ¹⁴N in a molecule. Where water or a CH₃, NH₃ or NH₄ group turns, a measured coupling is an average, and can be far smaller.", "The remaining notes are on the crystal's structure and ground state.", "r²SCAN binds monovalent Cu in halides too weakly against divalent Cu and the metal, by 0.3 to 0.5 eV for each Cu atom in our tests against measurement. So it makes the real CuCl, CuBr and CuI unstable, and halides with less Cu too stable.", "Without a U, the gap in r²SCAN+rVV10 of a compound with moments on an open d shell can be several times too narrow.", "r²SCAN+rVV10 can choose the wrong magnetic order, or give one to a crystal that really has none."], "caution": "Some of these results are doubtful; see the notes after them.", "values": {"sites": {"N": {"Vzz_1e21_V_per_m2": 1.49, "asymmetry": 0.31, "isotope": "14N", "quadrupole_coupling_size_MHz": 0.736, "highest_NQR_line_MHz": 0.609}, "H1": {"Vzz_1e21_V_per_m2": 2.98, "asymmetry": 0.02, "isotope": "2H", "quadrupole_coupling_size_MHz": 0.206, "highest_NQR_line_MHz": 0.156}, "H2": {"Vzz_1e21_V_per_m2": 2.82, "asymmetry": 0.03, "isotope": "2H", "quadrupole_coupling_size_MHz": 0.195, "highest_NQR_line_MHz": 0.148}, "H3": {"Vzz_1e21_V_per_m2": 2.73, "asymmetry": 0.03, "isotope": "2H", "quadrupole_coupling_size_MHz": 0.188, "highest_NQR_line_MHz": 0.143}, "H4": {"Vzz_1e21_V_per_m2": 2.68, "asymmetry": 0.08, "isotope": "2H", "quadrupole_coupling_size_MHz": 0.185, "highest_NQR_line_MHz": 0.143}, "H5": {"Vzz_1e21_V_per_m2": 2.75, "asymmetry": 0.04, "isotope": "2H", "quadrupole_coupling_size_MHz": 0.19, "highest_NQR_line_MHz": 0.144}, "H6": {"Vzz_1e21_V_per_m2": 2.69, "asymmetry": 0.07, "isotope": "2H", "quadrupole_coupling_size_MHz": 0.186, "highest_NQR_line_MHz": 0.143}, "H7": {"Vzz_1e21_V_per_m2": 2.71, "asymmetry": 0.06, "isotope": "2H", "quadrupole_coupling_size_MHz": 0.188, "highest_NQR_line_MHz": 0.144}, "Cu": {"Vzz_1e21_V_per_m2": -9.68, "asymmetry": 0.08, "Vzz_axis": "at 90° to its shortest bond (to Cl)", "isotope": "63Cu", "quadrupole_coupling_size_MHz": 51.5, "highest_NQR_line_MHz": 25.8}, "C1": {"Vzz_1e21_V_per_m2": 4.15, "asymmetry": 0.2}, "C2": {"Vzz_1e21_V_per_m2": -0.68, "asymmetry": 0.93}, "Cl1": {"Vzz_1e21_V_per_m2": 12.2, "asymmetry": 0.42, "isotope": "35Cl", "quadrupole_coupling_size_MHz": 24.2, "highest_NQR_line_MHz": 12.4}, "Cl2": {"Vzz_1e21_V_per_m2": 12.7, "asymmetry": 0.23, "isotope": "35Cl", "quadrupole_coupling_size_MHz": 25.1, "highest_NQR_line_MHz": 12.6}}}, "structure": {"cell": {"a": 9.113, "b": 7.496, "c": 7.492, "beta": 103.67}, "sites": [["N", "4e", 0.2227, 0.0401, 0.566], ["H", "4e", 0.1528, 0.0488, 0.6553], ["H", "4e", 0.1631, 0.5213, 0.9476], ["H", "4e", 0.2451, 0.1707, 0.5364], ["H", "4e", 0.3195, 0.6939, 0.1838], ["H", "4e", 0.4003, 0.6463, 0.892], ["H", "4e", 0.4171, 0.002, 0.7768], ["H", "4e", 0.4495, 0.1832, 0.4159], ["Cu", "2a", 0, 0, 0], ["C", "4e", 0.3608, 0.5651, 0.15], ["C", "4e", 0.4637, 0.5868, 0.0202], ["Cl", "4e", 0.0329, 0.7096, 0.7323], ["Cl", "4e", 0.255, 0.0388, 0.0562]], "relaxed_in": "r²SCAN+rVV10", "starting_structure": "a measured one from the Crystallography Open Database"}, "ground_state": {"method": "r²SCAN+rVV10", "program": "dft", "energy_above_hull_meV_per_atom": 46, "magnetic_order": "ferromagnetic", "kind_of_order_is_decided_in_this_method": false}, "notes_on_the_results": {"notes": ["Among the atoms of Cu, Vzz lies along 2 different directions.", "By Löwdin's projections, Cu's d orbitals hold 9.43 electrons, and dxy + dx²−y² − (dxz + dyz)/2 − dz² is −0.49, with z along the axis of Vzz. These counts move charge from anions to cations, so they compare only between sites with like neighbours, and to about 0.03 electron. A positive imbalance makes Vzz more positive, but uneven p orbitals, which aren't counted, often outweigh it.", "Where the asymmetry is near 1, Vzz's sign and axis say little.", "The remaining notes are on the crystal's structure and ground state.", "The magnetic order is undecided, since the lowest states are too close to rank with confidence."]}, "run_times": {"this_property": ["r²SCAN+rVV10 single point with electric field gradients (50 atoms, 80 k-points, spin-polarised): 35 s on 16 vCPUs (AMD EPYC).", "r²SCAN+rVV10 single point (50 atoms, 80 k-points, spin-polarised): 61 s on 16 vCPUs (AMD EPYC).", "Together these used 26 vCPU-minutes."]}}